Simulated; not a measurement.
{"formula": "Ti3TaN4", "space_group": "Pm-3m", "property": "pair of antisites", "of": {"defect": "Ta and Ti on each other's sites", "charge": 0}, "method": {"name": "r²SCAN supercell, relaxed in a fixed cell", "program": "dft", "known_error": "It wasn't checked against measurement; in seven tests a larger cell changed it by up to 0.34 eV, and may change it by more where the two atoms aren't neighbours or leave their sites."}, "notes": ["Two nearby atoms of unlike elements, from among Ta and Ti, were exchanged in a supercell of 72 atoms that repeats every 9.6 Å, and all atoms were relaxed in the fixed cell.", "The values leave out spin–orbit coupling."], "structure": {"cell": {"a": 4.28}, "sites": [["Ti", "3c", 0, 0.5, 0.5], ["Ta", "1a", 0, 0, 0], ["N", "1b", 0.5, 0.5, 0.5], ["N", "3d", 0.5, 0, 0]], "relaxed_in": "r²SCAN", "starting_structure": "an ordered model of a disordered alloy, made by putting other elements into a structure from the Materials Project or the Crystallography Open Database and relaxing it with the learned potential PET-OMat"}, "values": {"energy_to_exchange_two_nearby_atoms_eV": 0.08}, "ground_state": {"method": "r²SCAN", "program": "dft", "energy_above_hull_meV_per_atom": 64, "magnetic_order": "none"}, "notes_on_the_results": {"notes": ["The pair is Ta–Ti (3.03 Å), whose exchange takes 0.08 eV.", "The mean distance to the atoms that were nearest to each site goes from 2.14 to 2.12 Å with Ti on Ta's site (6 N) and from 2.14 to 2.16 Å with Ta on Ti's site (6 N).", "A learned potential (PET-OMat) gave DFT its first guess, and found no other low minimum by pushing the atoms around this pair, leaving aside any in which it goes back."]}, "run_times": {"this_property": ["The learned potential PET-OMat, relaxations of a supercell with an antisite pair (72 atoms, 1 defect position): 28 s on 16 vCPUs (AMD EPYC).", "r²SCAN relaxation in a fixed cell, 2 runs (72 atoms, 3×3×3 k-mesh, 4 steps): 56 to 57 s each on 16 vCPUs (AMD EPYC).", "r²SCAN single point, 4 runs: from 21 s (8 atoms, 1,944 k-points) to 4.0 min (72 atoms, 6×6×6 k-mesh) on 16 vCPUs (AMD EPYC), summing to 7.9 min.", "r²SCAN single point (8 atoms, 243 k-points): 11 s on 4 vCPUs (AMD EPYC).", "Together these used 2.8 vCPU-hours.", "Its runs, timed or not, include those on the perfect crystal."]}}